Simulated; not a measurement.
{"material": "amorphous In₆₈Sn₂₁Zn₁₁ oxide", "family": "amorphous oxide semiconductors", "design": {"base": "In", "second": "Zn", "second_percent": 11, "third": "Sn", "third_percent": 21, "fourth": null, "fourth_percent": 0}, "nominal_atomic_percent": {"In": 26.67, "O": 60.78, "Sn": 8.24, "Zn": 4.31}, "method": "The learned potential PET-MAD-S 1.6 cooled 6 melts of about 97 atoms (starting temperature 3500 to 3900 K) at 80 to 250 K/ps, with its pressure corrected to DFT's, to 45% of their starting temperature, and then to 300 K in a few ps. r²SCAN+rVV10 then relaxed each glass's atoms and volume at 0 K. Springs kept the hot anions from pairing. So fast a quench leaves more disorder than a real glass has, and the composition may really crystallise or unmix. VASP then calculated the cells in r²SCAN+rVV10 at one k-point, without spin. A cell counts as relaxed if no force is over 0.15 eV/Å. A learned potential proposes how the ions follow a strain or a field, and directions in which it slides are pinned. That can leave one cell's modulus a fifth too high. The moduli are Voigt's averages, an upper bound. Neighbours are counted within 1.32 times the cation's usual distance to its three nearest anions, and their means are over the cations. The mean bond length averages each kind of bond's median. The formation energy is from the elements' crystals and molecules, whose runs had their own cutoff and k-meshes, with no correction. The electrons' responses are plain r²SCAN's. ε∞ is from our DFT code, by perturbation theory on a 3×3×3 mesh, with the cells as VASP had relaxed them. The ions' part of κ is VASP's, with Born charges from a finite field at one k-point. The spectrum is VASP's, of independent electrons on a 3×3×3 mesh, with the empty bands raised by HSE06's shift. Tauc's line is fitted where α is 30,000 to 200,000 per cm, and no gap is given where it ends well below the cells' lowest transitions. The index is at 633 nm, from our DFT code's ε∞, with that spectrum's dispersion.", "check_against_measurements": {"summary": "Against measurements on dense films and bulk glasses of oxides and oxynitrides, this method's mean error, and its root-mean-square error in a change, were: density 1% low and 5% (45 cases); Young's modulus 18% low and 21% (29 cases); index 1% high and 3% (34 cases); dielectric constant κ 3% low and 37% (76 cases); Tauc gap 13% low and 23% (31 cases, and 1 with no value). Over amorphous materials of all sorts, they were 1% high and 2% for 50 bond lengths, and 1% high and 13% for 53 coordination numbers. No formation energy or thermal conductivity was compared. Those cases had ε∞ from VASP's finite field at one k-point, so the index and κ with our DFT code's ε∞ haven't been compared with measurements.", "properties": {"density": {"bar": "met", "least_change_taken_as_resolved": "12%"}, "Young's modulus": {"bar": "missed, with an error in a change of 21% (23% among films), against a bar of 11% and 64% for predicting no change", "least_change_taken_as_resolved": "26%"}, "refractive index": {"bar": "missed, with an error in a change of 4.1% among films, against a bar of 3.5% and 19% for predicting no change", "least_change_taken_as_resolved": "7%"}, "dielectric constant κ": {"bar": "missed, with an error in a change of 37% (45% among films), against a bar of 15% and 90% for predicting no change", "least_change_taken_as_resolved": "57%"}, "mean bond length": {"bar": "missed, with an error in a change of 2.7% among films, against a bar of 2% and 22% for predicting no change", "least_change_taken_as_resolved": "4%"}, "mean coordination number": {"bar": "missed, with an error in a change of 13% (15% among films), against a bar of 10% and 69% for predicting no change", "least_change_taken_as_resolved": "17%"}}}, "density_g_per_cm3": {"mean": 6.653, "standard_error": 0.033, "cells": 6}, "youngs_modulus_gpa": {"mean": 97.699, "standard_error": 2.745, "cells": 6}, "refractive_index": {"mean": 2.196, "standard_error": 0.009, "cells": 4}, "static_dielectric_constant": {"mean": 15.543, "standard_error": 0.5, "cells": 4}, "mean_coordination": {"mean": 5.389, "standard_error": 0.035, "cells": 6}, "mean_bond_length_angstrom": {"mean": 2.117, "standard_error": 0.003, "cells": 6}, "formation_energy_ev_per_atom": {"mean": -1.739, "standard_error": 0.006, "cells": 6}, "reuss_lower_bound_on_youngs_modulus_gpa": 77.975, "neighbours": {"In": {"O": {"number": 5.468, "median_distance_angstrom": 2.152}}, "O": {"In": {"number": 2.403, "median_distance_angstrom": 2.152}, "Sn": {"number": 0.775, "median_distance_angstrom": 2.058}, "Zn": {"number": 0.299, "median_distance_angstrom": 1.995}}, "Sn": {"O": {"number": 5.729, "median_distance_angstrom": 2.058}}, "Zn": {"O": {"number": 4.24, "median_distance_angstrom": 1.995}}}, "notes_on_the_results": {"remarks": ["2 of the 6 melts showed Bragg peaks at first, and ended amorphous only when cooled again, faster.", "HSE06's highest filled and lowest empty levels at Γ, which may be a defect's, lie 2.03, 2.08, 2.11, 2.14 eV apart in the cells. It puts the six levels on each side of the gap 1.11 eV further apart, on average, than r²SCAN does.", "No Tauc gap is given, since the fitted line ends below the cells' lowest transitions.", "The cells' own indices are 2.210, 2.176, 2.187, 2.210, and those cells' mean density is 6.658 g/cm³."]}, "run_times": ["r²SCAN response to a field in our DFT code, 4 runs (97 to 99 atoms): 30 to 36 s each on one H100."]}